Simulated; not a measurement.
{"formula": "C6H14Cl5MoN2O2", "space_group": "P-1", "property": "relaxed structure and formation energy", "method": {"name": "r²SCAN+rVV10", "program": "dft", "known_error": "On molecular and organic crystals with hydrogen in our tests, none with a Hubbard U, it put 14 formation energies 0.1 eV per atom below their measured enthalpies, and made volumes 5% too small, on average. Its competing phases and elements may have used any of our builds. Put on one zero, their energies agreed within 0.13 meV per atom in nine of ten, but about one magnetic run in fifty ended in another state."}, "notes": ["The hull is built from a list of measured and predicted phases of these elements, in the same method. Most of those were relaxed by a learned potential and then loosely by DFT, which in a few left the potential's cell as it was.", "In our tests the cohesive energies of 22 transition metals missed by 0.4 eV per atom on average, and a compound carries its elements' errors in proportion.", "The formation energy leaves out zero-point energy, which matters with so much hydrogen.", "The cohesive energy is relative to free atoms, and not to free molecules.", "An organic compound can lie far above the hull and still keep, since its bonds change only over high barriers.", "The groups are judged by their atoms' distances, and leave out bonds to metals.", "A label such as N1 counts that element's sites, in the structure's order.", "Without a U, the gap in r²SCAN+rVV10 of a compound with moments on an open d shell can be several times too narrow.", "r²SCAN+rVV10 can choose the wrong magnetic order, or give one to a crystal that really has none."], "caution": "Some of these results are doubtful; see the notes after them.", "structure": {"cell": {"a": 8.692, "b": 8.903, "c": 11.248, "alpha": 96.73, "beta": 102.8, "gamma": 120.18}, "sites": [["N", "2i", 0.0187, 0.3224, 0.23], ["N", "2i", 0.4298, 0.248, 0.7747], ["H", "2i", 0.126, 0.5593, 0.3683], ["H", "2i", 0.0831, 0.6315, 0.6269], ["H", "2i", 0.0988, 0.7189, 0.9636], ["H", "2i", 0.0308, 0.1437, 0.107], ["H", "2i", 0.021, 0.5046, 0.8646], ["H", "2i", 0.1347, 0.3841, 0.4257], ["H", "2i", 0.2306, 0.7016, 0.8678], ["H", "2i", 0.2662, 0.9679, 0.698], ["H", "2i", 0.2805, 0.0501, 0.8568], ["H", "2i", 0.2672, 0.1522, 0.5877], ["H", "2i", 0.2981, 0.5945, 0.0982], ["H", "2i", 0.4803, 0.6416, 0.032], ["H", "2i", 0.4752, 0.0536, 0.8282], ["H", "2i", 0.4162, 0.4791, 0.1217], ["Mo", "2i", 0.2143, 0.9514, 0.2732], ["C", "2i", 0.0518, 0.4143, 0.3576], ["C", "2i", 0.0646, 0.2035, 0.2074], ["C", "2i", 0.0889, 0.6489, 0.8733], ["C", "2i", 0.357, 0.0661, 0.7896], ["C", "2i", 0.3695, 0.2696, 0.6673], ["C", "2i", 0.432, 0.6056, 0.1119], ["O", "2i", 0.1404, 0.1596, 0.2925], ["O", "2i", 0.2608, 0.7919, 0.2465], ["Cl", "2i", 0.0698, 0.8603, 0.4299], ["Cl", "2i", 0.0956, 0.2271, 0.8836], ["Cl", "2i", 0.3393, 0.0968, 0.1183], ["Cl", "2i", 0.4408, 0.4729, 0.6428], ["Cl", "2i", 0.4996, 0.1761, 0.4336]], "relaxed_in": "r²SCAN+rVV10", "before_relaxation": {"source": "a measured one from the Crystallography Open Database", "space_group": "P-1", "cell": {"a": 8.738, "b": 8.912, "c": 11.4, "alpha": 97.5, "beta": 102.98, "gamma": 119.09}, "sites": [["N", "2i", 0.0166, 0.3208, 0.2324], ["N", "2i", 0.422, 0.2465, 0.7668], ["H", "2i", 0.0069, 0.493, 0.3582], ["H", "2i", 0.0131, 0.6772, 0.598], ["H", "2i", 0.0226, 0.6062, 0.9266], ["H", "2i", 0.0356, 0.1477, 0.1223], ["H", "2i", 0.1133, 0.5567, 0.8329], ["H", "2i", 0.1856, 0.4799, 0.406], ["H", "2i", 0.2109, 0.7594, 0.9142], ["H", "2i", 0.2762, 0.9689, 0.7024], ["H", "2i", 0.2786, 0.0382, 0.84], ["H", "2i", 0.2794, 0.1693, 0.5936], ["H", "2i", 0.3256, 0.533, 0.1342], ["H", "2i", 0.4199, 0.6564, 0.05], ["H", "2i", 0.4594, 0.0494, 0.8209], ["H", "2i", 0.4914, 0.5327, 0.0967], ["Mo", "2i", 0.2131, 0.952, 0.269], ["C", "2i", 0.0519, 0.4116, 0.3601], ["C", "2i", 0.0631, 0.2031, 0.2077], ["C", "2i", 0.0915, 0.6478, 0.8687], ["C", "2i", 0.3528, 0.0588, 0.7841], ["C", "2i", 0.3668, 0.2709, 0.6634], ["C", "2i", 0.4424, 0.6066, 0.119], ["O", "2i", 0.1412, 0.1604, 0.2901], ["O", "2i", 0.2617, 0.794, 0.2463], ["Cl", "2i", 0.0694, 0.8638, 0.4215], ["Cl", "2i", 0.0899, 0.2239, 0.8877], ["Cl", "2i", 0.3362, 0.0891, 0.1175], ["Cl", "2i", 0.4407, 0.4747, 0.6435], ["Cl", "2i", 0.493, 0.1719, 0.4291]]}}, "values": {"formation_energy_eV_per_atom": -0.508, "energy_above_hull_meV_per_atom": 184, "cohesive_energy_eV_per_atom": 4.07, "band_gap_eV": 1.79, "gap_is_direct": true, "least_direct_gap_eV": 1.79, "density_g_per_cm3": 1.97, "volume_Å3_per_atom": 11.77, "magnetic_order": "antiferromagnetic", "kind_of_order_is_decided_in_this_method": false, "net_moment_μB_per_formula_unit": 0.0, "covalent_groups_of_non_metals_per_formula_unit": {"C3H7NO": 1, "C3H7ClN": 1}, "dimensions_of_bonding": 0, "is_polar": false, "nearest_neighbours_Å": {"H–C": 1.09, "C–O": 1.25, "N–C": 1.28, "C–Cl": 1.67, "Mo–O": 1.67, "Mo–Cl": 2.36}, "neighbours": {"N1": "3 C (1 at 1.32, 1 at 1.45 and 1 at 1.46 Å)", "N2": "3 C (1 at 1.28 and 2 at 1.46 Å)", "H1, H2, H3, H4, H5, H6, H7, H8, H9, H10, H11, H12, H13 and H14": "1 C at 1.09 to 1.10 Å", "Mo": "2 O at 1.67 and 2.25 Å and 4 Cl at 2.36 to 2.42 Å [MoO₂Cl₄ octahedron, uneven bonds, angles 82 to 99°]", "C1, C3, C4 and C6": "3 H at 1.09 to 1.10 Å and 1 N at 1.45 to 1.46 Å", "C2": "1 H at 1.10 Å, 1 O at 1.25 Å and 1 N at 1.32 Å (O–C–N 124°)", "C5": "1 H at 1.09 Å, 1 N at 1.28 Å and 1 Cl at 1.67 Å (N–C–Cl 123°)", "O1": "1 C at 1.25 Å and 1 Mo at 2.25 Å (C–O–Mo 129°)", "O2": "1 Mo at 1.67 Å", "Cl1, Cl2, Cl3 and Cl5": "1 Mo at 2.36 to 2.42 Å", "Cl4": "1 C at 1.67 Å"}, "lowest_mixture_of_other_formulas": [{"formula": "(NH4)2MoCl6", "space_group": "I4/mmm", "share_of_atoms": 0.364, "formation_energy_eV_per_atom": -0.875, "structure_is_by_analogy": true}, {"formula": "C", "share_of_atoms": 0.175}, {"formula": "(H3O)Cl·2H2O", "space_group": "Cc", "share_of_atoms": 0.157, "formation_energy_eV_per_atom": -1.036, "structure_is_from": "the Materials Project"}, {"formula": "NH4Cl", "space_group": "P-43m", "share_of_atoms": 0.143, "formation_energy_eV_per_atom": -0.706, "structure_is_from": "the Materials Project"}, {"formula": "CH4", "space_group": "I-43m", "share_of_atoms": 0.125, "formation_energy_eV_per_atom": -0.258, "structure_is_from": "the Materials Project"}, {"formula": "MoO2", "space_group": "P2_1/c", "share_of_atoms": 0.036, "formation_energy_eV_per_atom": -2.156, "structure_is_from": "the Materials Project"}], "energy_above_that_mixture_meV_per_atom": 184}, "measured": ["The calculation began from the structure of COD 4324989 (Dolci et al., Inorganic Chemistry, 2011, doi:10.1021/ic2001199).", "Measured: volume 12.09 Å³/atom (100 K, diffraction)."], "notes_on_the_results": {"notes": ["DFT reaches this structure both by itself and after a learned potential has taken the relaxation's first steps. No distortion of lower symmetry was looked for, except any that an order of spins or orbitals brings, so the crystal may be unstable against one.", "The lowest orders that were compared lie within 1 meV per magnetic atom of each other, so in this method the crystal would order only below about 10 K, if at all, unless other pairs of spins couple more strongly.", "The strongest bonds, judged by their lengths, form separate MoC₃O₂NH₇Cl₄ and C₃H₇NCl groups, and the shortest contact between those is H–O at 2.41 Å. Between atoms other than H it is N–O at 2.94 Å.", "The formation energy is relative to N₂ molecules, H₂ molecules, bcc Mo, graphite, O₂ molecules and Cl₂ molecules.", "The magnetic order is undecided, since the lowest states are too close to rank with confidence.", "The gap depends on the order: in r²SCAN+rVV10 and on the same k-points, another state, with a net moment of 1.0 μB per formula unit, has a gap that is 0.07 eV narrower.", "The band gap is direct, at the zone-boundary point k = (0, 0.5, −0.5). The valence bands are as high at the zone-boundary point k = (0, 0, 0.5), to within 0.01 eV. The conduction bands are as low at the zone-boundary point k = (0.5, 0, −0.5), to within 0.01 eV. Here k is in the reciprocal axes of the conventional cell."]}, "run_times": {"relaxation_and_ground_state": ["The learned potential PET-MAD, first guess at the structure, which DFT may not use (60 atoms): 46 s on 4 vCPUs (AMD EPYC).", "r²SCAN+rVV10 single point, 26 runs: from 7 s (60 atoms, 12 k-points, light settings) to 36 s (120 atoms, 9 k-points, spin-polarised, light settings) on 16 vCPUs, summing to 7.4 min.", "r²SCAN+rVV10 relaxation, 5 runs (60 atoms, spin-polarised): from 18 s (18 k-points, 2 steps) to 1.9 min (75 k-points, 2 steps) on 16 vCPUs (AMD EPYC), summing to 4.5 min.", "r²SCAN+rVV10 single point with band energies, 2 runs (60 atoms, 75 k-points, spin-polarised): 2.7 min (bands at 68 k-points) and 3.7 min (bands at 96 k-points) on 16 vCPUs (AMD EPYC).", "Together these used 4.9 vCPU-hours."]}}